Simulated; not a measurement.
{"formula": "Ca8PdAu2", "space_group": "C2/m", "property": "plasma frequency and Fermi velocity", "method": {"name": "r²SCAN", "program": "The DFT code and BoltzTraP2 26.3.1", "known_error": "In our tests on 28 metals, its plasma frequencies missed the measured ones by 13% in the median and were mostly too high, most of all in the magnets Fe and FeSn, at 1.7 and 2.6 times the measured."}, "notes": ["BoltzTraP2 interpolated the bands from 10630 irreducible k-points. The sums over the Fermi surface are at 300 K, without spin–orbit coupling. The plasma frequency is Drude's, unscreened. All electrons are taken to have one mean free path λ, which isn't calculated. Correlations that make electrons heavier are left out."], "structure": {"cell": {"a": 19.086, "b": 4.953, "c": 7.304, "beta": 105.58}, "sites": [["Ca", "4i", 0.0923, 0, 0.4419], ["Ca", "4i", 0.1666, 0, 0.9691], ["Ca", "4i", 0.2889, 0, 0.6768], ["Ca", "4i", 0.4649, 0, 0.1946], ["Pd", "2a", 0, 0, 0], ["Au", "4i", 0.314, 0, 0.2866]], "relaxed_in": "r²SCAN", "starting_structure": "a calculated one from the Alexandria database"}, "values": {"plasma_frequency_eV": 2.96, "rms_fermi_velocity_1e5_m_per_s": 3.48, "resistivity_times_mean_free_path_1e-16_ohm_m2": 21.2, "lowest_plasma_frequency_eV": 2.82, "highest_plasma_frequency_eV": 3.14, "resistivity_times_mean_free_path_along_best_axis_1e-16_ohm_m2": 19.1, "resistivity_times_mean_free_path_along_worst_axis_1e-16_ohm_m2": 23.1}, "ground_state": {"method": "r²SCAN", "program": "dft", "energy_above_hull_meV_per_atom": 72, "magnetic_order": "none"}, "notes_on_the_results": {"notes": ["The plasma frequency is 3.14 eV along b, 2.91 at 22° from the normal to the ab plane and 2.82 at 4° from [10−1], with a root mean square of 2.96. On their own k-mesh, these sums have 0.84 states per eV and atom at the Fermi level.", "The resistivity times λ is 19.1 × 10⁻¹⁶ Ω m² along b, 21.7 normal to the ab plane and 23.1 along a, with a harmonic mean of 21.2."]}, "run_times": {"this_property": ["r²SCAN single point with band energies, 20 runs (11 atoms, 144 k-points): from 18 s (bands at 64 k-points) to 1.9 min (bands at 1,332 k-points) on 16 vCPUs (Intel Xeon), summing to 22 min.", "BoltzTraP2, band interpolation and Boltzmann transport, 4 runs (11 atoms): from 2 s (7 bands, 64 irreducible k-points) to 6 s (8 bands, 1,332 irreducible k-points) on 4 vCPUs (AMD EPYC), summing to 13 s.", "BoltzTraP2, band interpolation and Boltzmann transport, 2 runs (11 atoms, 8 bands): 29 s (3,455 irreducible k-points) and 4.9 min (10,630 irreducible k-points) on 32 vCPUs.", "Together these used 8.9 vCPU-hours."]}}